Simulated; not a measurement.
{"title": "Selective deposition: H₂ [hydrogen] on what MoCp₂H₂ [bis(cyclopentadienyl)dihydridomolybdenum] leaves on amorphous HfO₂ with 6.7 OH per nm²", "notation": "A star marks what is bound to the surface. Cp is cyclopentadienyl. Where an atom is called the face's, it may be the fragment's.", "series": [{"series": "Selective deposition: H₂ [hydrogen] on what MoCp₂H₂ [bis(cyclopentadienyl)dihydridomolybdenum] leaves on each surface", "what_changes": "the surface"}, {"series": "Selective deposition: H₂ [hydrogen] on what each precursor leaves on amorphous HfO₂ with 6.7 OH per nm²", "what_changes": "the precursor"}, {"series": "Selective deposition: each co-reactant on what MoCp₂H₂ [bis(cyclopentadienyl)dihydridomolybdenum] leaves on amorphous HfO₂ with 6.7 OH per nm²", "what_changes": "the co-reactant"}], "method": {"slab": "The slab was cut from a glass that the learned potential PET-MAD-S 1.6 quenched from the melt, and that r²SCAN+rVV10 relaxed to zero stress. Its lower part is held, and carries three split water molecules. That potential placed the water, and annealed the slab, and r²SCAN+rVV10 then chose among several forms. It carries the product of the fastest first reaction that was found, O–H* + MoCp₂H₂ → O–MoH(C₅H₅)₂* + H₂. For this record DFT relaxed all but the 49 held atoms of the slab's 126 (Hf₂₈MoC₁₀H₂₄O₆₃), in a periodic cell of 11.05 by 10.82 Å at 92° (1.19 nm²) that is 30 Å high.", "dft": "Plane-wave PAW DFT, with a cutoff of 540 eV (around which the plane waves fade out), the Γ point alone, Gaussian smearing of 0.01 eV and a dipole correction. Each gas is one molecule in a box, at the same cutoff. Structures were converged on r²SCAN+rVV10's own forces, to 0.03 eV/Å unless a doubt says otherwise, by our optimiser, in which a learned potential only chooses the next point. Each energy is then a single point with a search for lower electronic states, magnetic ones included. The values in HSE06-D3(BJ), optB88-vdW, rev-vdW-DF2 and ωB97M-V are such single points on r²SCAN+rVV10's structures, and not those methods' own minima or saddles.", "search_for_poses": "The bound state is the lowest unreacted one that the searches for reactions met, so only places near the reacting sites were tried.", "search_for_reactions": "The sorts of reaction were chosen by rule, from the molecule's groups and the face's sites. Each was searched with the potential PET-MAD (PET-MAD-S 1.6, learned from r²SCAN without spin), with D3(BJ) added, from many docked starts at a few sites of each kind, by climbing from half-made bonds and by driving them. A second search with a learned potential proposed further paths. DFT followed the likeliest paths of the likeliest sorts, going by their tops and by how firmly their products are held. A product is its own path's, and a lower one may lie at another site. A saddle has a negative curvature in DFT, and was followed down on both sides. No barrier was searched for between the gas, the bound state and a path's own start. A lower path, or another reaction altogether, may exist.", "warnings": "The optimiser's points go through the program's interface for dynamics, which can warn of a trajectory's energy whenever the search jumps to an unrelated structure. A real change of electronic state at a given structure shows against its single point, and is then listed as a doubt.", "states": "All of these are r²SCAN+rVV10's, unless a key names another method. An atom's number is its place in the cell, and a bonded neighbour is any atom within about 1.3 times the sum of the covalent radii, which at a saddle can be a mere contact. Energies count from the surface before the step, with any arriving gas far away. An imaginary wavenumber is from DFT's curvature along a direction that the optimiser's model gave, so its size is a lower limit. A slab's gap and edges are those of the whole thin slab at its k-points, surface states and underside included, so they aren't the material's own. Where a molecule has no bound empty level, its LUMO is a state of its box. The dipole is the whole cell's, and is positive where its positive end is on top. Lists of vibrations hold the other atoms still, and so can give a smaller imaginary one. Positions are those of the molecule and the atoms that hold it, with the vacuum along +z."}, "known_errors": ["This method's transition states missed our check against measurements: r²SCAN+rVV10 put 18 of 19, mostly of small molecules on silicon and metals, lower against the gas than experiments do, and was off by 0.38 eV on average (76% of their mean size, or 3.7 decades in a rate at 250 °C), and rev-vdW-DF2 by 0.30 eV (59%). A second check judged r²SCAN+rVV10's mean errors by pass marks that we fixed beforehand. Its measurements are mostly of small molecules, and its desorptions mostly of weakly bound ones, near 200 K. The 55 free-energy barriers to desorption from metals were 22% off, mostly too high, which passes, but is no better than guessing one value for all (rev-vdW-DF2 was 30% off, mostly too low, and misses). Without Au and Ag r²SCAN+rVV10's error is 32%, which would miss. The 31 on bare oxides and graphite were 18% off, which passes (rev-vdW-DF2 was 29% off, and misses). The 20 prefactors of desorption were 1.5 decades off, mostly too high, which only just passes, but is no better than guessing one value for all. The 16 free-energy barriers to a first reaction on metals were 26% off, mostly too low, which misses (rev-vdW-DF2 was 26% off, mostly too low, and misses). The 14 free-energy barriers to a layer's decomposition on metals were 51% off, mostly too high, which misses, and is no better than guessing one value for all (rev-vdW-DF2 was 50% off, and misses). The worst was four times too high, in a perfect layer that left its fragments no free site, and 3 more layers gave no value. The 10 chances that a precursor reacts at a collision were 4.2 decades off, too high in 8, which misses, and is no better than guessing one value for all (rev-vdW-DF2 was 4.0 decades off, too high in 8, and misses). About half of those references are our estimates from the dose that saturates a face, whereas the calculation is for its best site. The 12 chances that H₂ or CH₄ reacts at a collision with a metal were 1.6 decades off, too high in 12, which passes (rev-vdW-DF2 was 1.0 decades off, too high in 10, and passes). The 43 full layers' densities were 27% off, which misses. On metals the outcome was right for 42 of 43 molecules that react on heating, and 18 of 27 that leave whole, which misses. Another 5 of its slowest cases hadn't ended. No rate was checked for a precursor of Mo, Ru or Hf, on a native oxide, or for any precursor on a layer.", "In r²SCAN+rVV10, 39 bound states moved by 0.02 eV on average (1% of the binding), and by 0.2 eV at most. The tops of 34 fastest reactions moved by 0.11 eV (11% of the barrier): four were lower by 0.1 to 0.5 eV, and three were higher, the worst by 0.8 and 1.2 eV. Once a slower reaction's top fell by 0.5 eV, which made it the fastest. Both searches share their potentials and their rules for sites, so they can miss the same path.", "Outside the rates, energies are electronic ones, extrapolated to no smearing, with no zero-point, thermal or entropy terms and no spin–orbit coupling. They hold for this slab and coverage, and the slab's size wasn't varied for this case.", "The face is one ideal slab, without steps, defects or impurities other than any that its description names, and it carries one such molecule in each cell.", "These are calculated steps on ideal slabs, and no forecast of whether or where a film grows, even where the methods agree. A rule that we built on such steps called 22 of 50 published cases of selective deposition rightly (44%), where always saying “no selectivity” gets 25."], "doubts": ["This is one patch of 1.2 nm² of one glass, whose sites differ from each other and from other patches'."], "binding": {"reference": "The binding counts from another form of the surface, 0.07 eV below the prepared one in r²SCAN+rVV10, which was met in this search, so that the surface's own rearrangement isn't taken for binding. “The surface alone” below is that form, whose levels and dipole can differ from the prepared one's.", "value": {"quantity": "adsorption energy, which is negative where it binds. With its sign turned it's the barrier to desorption, if none lies in the way of adsorption", "eV": {"r²SCAN+rVV10": -0.12, "HSE06-D3(BJ)": -0.15, "optB88-vdW": -0.14, "rev-vdW-DF2": -0.11, "ωB97M-V": -0.14}, "agreement": "The slab's 5 methods with dispersion agree on the sign, and span 0.04 eV, or 33% of r²SCAN+rVV10's value."}, "held_by": "no bond or hydrogen bond, going by distances", "shortest_distances_Å": {"its H to the face's O": 2.45}, "states": {"the surface alone": {"bonded_neighbours_Å": {"O83": "Hf84 2.09, Hf69 2.20, Hf64 2.22", "Hf84": "O68 2.03, O81 2.09, O83 2.09, O54 2.10, O94 2.11, O78 2.16"}, "bader_charges_e": {"O83": -1.36, "Hf84": 2.72}, "gap_eV": {"r²SCAN+rVV10": 2.52, "HSE06-D3(BJ)": 3.51}, "band_edges_from_the_vacuum_eV": {"r²SCAN+rVV10": {"highest_filled": -4.11, "lowest_empty": -1.59}, "HSE06-D3(BJ)": {"highest_filled": -4.64, "lowest_empty": -1.13}}, "dipole_e_Å": 1.07}, "the free molecule": {"bonded_neighbours_Å": {"H127": "H128 0.74"}, "bader_charges_e": {"H127": 0.0}, "homo_lumo_gap_eV": {"r²SCAN+rVV10": 10.91, "HSE06-D3(BJ)": 11.49}}, "the bound molecule": {"bonded_neighbours_Å": {"O83": "Hf84 2.10, Hf69 2.20, Hf64 2.23", "Hf84": "O68 2.03, O81 2.09, O83 2.10, O54 2.10, O94 2.11, O78 2.16", "H127": "H128 0.75"}, "bader_charges_e": {"O83": -1.36, "Hf84": 2.72, "H127": 0.05, "sum over the atoms from the gas": -0.01}, "gap_eV": {"r²SCAN+rVV10": 2.52, "HSE06-D3(BJ)": 3.51}, "dipole_e_Å": 1.04}}, "vibrations": {"method": "r²SCAN+rVV10, harmonic, with imaginary wavenumbers written as negative", "moving_atoms": "H2", "zero_point_energy_less_the_reactants_eV": 0.07, "wavenumbers_per_cm": [4306, 448, 375, 192, 136, 114]}, "positions_Å": "O54 0.68 -3.93 13.93; Hf64 2.55 -0.72 14.75; O68 3.29 -2.71 14.25; Hf69 -0.61 -2.20 14.75; O78 1.07 -5.78 15.82; O81 3.51 -5.59 15.15; O83 1.28 -2.17 15.88; Hf84 2.20 -3.99 15.38; O94 3.19 -4.22 17.23; H127 1.45 -1.77 18.29; H128 1.49 -1.65 19.03"}, "reactions": [{"sort": "scission of its H–H bond across the fragment's bond to the face", "equation": "MoH(C₅H₅)₂* + H₂ → MoH₂(C₅H₅)₂* + H*, with that H on an atom that held the fragment", "reacting_bonds": {"where_the_path's_search_began": "with its hydrogen going to an O atom bonded to two Hf and one Mo", "bonds_to_form": ["H128–O97", "Mo105–H127"], "bonds_to_break": ["H127–H128"], "bonds_free_to_break_or_stay": ["Mo105–O97"]}, "outcome": "Two saddles were found on the path.", "doubts": ["Some of these results are doubtful; see the notes after them."], "reference": "Its energies count from the prepared surface, unlike the binding's. A barrier from the bound molecule, and the rates, take each state from its own form of the surface, and the plain difference of the two states' energies is 0.07 eV larger.", "values": [{"quantity": "barrier, from the bound molecule to the highest saddle", "eV": {"r²SCAN+rVV10": 1.19, "HSE06-D3(BJ)": 1.15, "optB88-vdW": 1.17, "rev-vdW-DF2": 1.19, "ωB97M-V": 1.16}, "agreement": "The slab's 5 methods with dispersion span 0.04 eV, or 3% of r²SCAN+rVV10's value."}, {"quantity": "energy of the highest saddle, from the reactants apart", "eV": {"r²SCAN+rVV10": 1.07, "HSE06-D3(BJ)": 1.01, "optB88-vdW": 1.02, "rev-vdW-DF2": 1.07, "ωB97M-V": 1.02}, "agreement": "The slab's 5 methods with dispersion agree on the sign, and span 0.06 eV, or 6% of r²SCAN+rVV10's value."}, {"quantity": "reaction energy with all the products on the surface, from the reactants apart", "eV": {"HSE06-D3(BJ)": -1.32, "optB88-vdW": -0.88, "rev-vdW-DF2": -0.93, "ωB97M-V": -1.16}}], "states": [{"state": "the path's start", "is": "a minimum", "energy_eV": -0.08, "lengths_Å": {"H128–O97": 4.89, "Mo105–H127": 5.87, "H127–H128": 0.75, "Mo105–O97": 2.13}, "bonded_neighbours_Å": {"O97": "Hf55 2.07, Hf79 2.12, Mo105 2.13", "Mo105": "H126 1.70, O97 2.13, 10 C at 2.24 to 2.38", "H127": "H128 0.75", "H128": "H127 0.75"}, "bader_charges_e": {"O97": -1.29, "Mo105": 1.57, "H127": -0.04, "H128": 0.03, "sum over the atoms from the gas": 0.0}, "gap_eV": {"r²SCAN+rVV10": 2.6, "HSE06-D3(BJ)": 3.59}, "dipole_e_Å": 1.04}, {"state": "saddle 1", "is": "a saddle", "energy_eV": 1.07, "lengths_Å": {"H128–O97": 2.52, "Mo105–H127": 2.99, "H127–H128": 0.75, "Mo105–O97": 3.36}, "angles_deg": {"H127–H128–O97": 134, "Mo105–O97–H128": 61, "H128–H127–Mo105": 88, "O97–Mo105–H127": 58}, "imaginary_wavenumber_per_cm": 127, "bonded_neighbours_Å": {"O97": "Hf55 2.03, Hf79 2.04", "Mo105": "H126 1.68, 10 C at 2.23 to 2.35", "H127": "H128 0.75", "H128": "H127 0.75"}, "bader_charges_e": {"O97": -1.31, "Mo105": 1.43, "H127": -0.06, "H128": 0.04, "sum over the atoms from the gas": -0.01}, "gap_eV": {"r²SCAN+rVV10": 1.31, "HSE06-D3(BJ)": 2.43}, "dipole_e_Å": 1.31, "other_bonds_since_the_reactants": "Hf24–O51 formed, and O51–Hf55 parted"}, {"state": "intermediate 1", "is": "a minimum", "energy_eV": -0.2, "lengths_Å": {"H128–O97": 2.71, "Mo105–H127": 1.74, "H127–H128": 0.96, "Mo105–O97": 4.08}, "bonded_neighbours_Å": {"O97": "Hf55 2.06, Hf79 2.09, Hf74 2.50", "Mo105": "H126 1.67, H127 1.74, H128 1.76, 10 C at 2.27 to 2.34", "H127": "H128 0.96, Mo105 1.74", "H128": "H127 0.96, Mo105 1.76"}, "bader_charges_e": {"O97": -1.35, "Mo105": 1.39, "H127": -0.07, "H128": -0.01, "sum over the atoms from the gas": -0.08}, "gap_eV": {"r²SCAN+rVV10": 2.77, "HSE06-D3(BJ)": 3.89}, "dipole_e_Å": 1.46, "other_bonds_since_the_reactants": "Hf24–O51, Hf74–O97 and Mo105–H128 formed, and O51–Hf55 parted"}, {"state": "saddle 2", "is": "a saddle", "energy_eV": -0.06, "lengths_Å": {"H128–O97": 1.65, "Mo105–H127": 1.76, "H127–H128": 0.93, "Mo105–O97": 3.55}, "angles_deg": {"H127–H128–O97": 140, "Mo105–O97–H128": 15, "H128–H127–Mo105": 91, "O97–Mo105–H127": 38}, "imaginary_wavenumber_per_cm": 548, "bonded_neighbours_Å": {"O97": "Hf55 2.04, Hf79 2.06", "Mo105": "H126 1.67, H127 1.76, H128 2.00, 10 C at 2.26 to 2.35", "H127": "H128 0.93, Mo105 1.76", "H128": "H127 0.93, Mo105 2.00"}, "bader_charges_e": {"O97": -1.3, "Mo105": 1.39, "H127": -0.18, "H128": 0.21, "sum over the atoms from the gas": 0.03}, "gap_eV": {"r²SCAN+rVV10": 3.16, "HSE06-D3(BJ)": 4.23}, "dipole_e_Å": 1.28, "other_bonds_since_the_reactants": "Hf24–O51 formed, and O51–Hf55 parted"}, {"state": "the path's end", "is": "a minimum", "lengths_Å": {"H128–O97": 0.97, "Mo105–H127": 1.69, "H127–H128": 1.8, "Mo105–O97": 4.06}, "bonded_neighbours_Å": {"O97": "H128 0.97, Hf79 2.14, Hf55 2.16", "Mo105": "H127 1.69, H126 1.69, 10 C at 2.23 to 2.34", "H127": "Mo105 1.69", "H128": "O97 0.97"}, "bader_charges_e": {"O97": -1.31, "Mo105": 1.36, "H127": -0.3, "H128": 0.59, "sum over the atoms from the gas": 0.29}, "gap_eV": {"r²SCAN+rVV10": 3.09, "HSE06-D3(BJ)": 3.85}, "dipole_e_Å": 0.72}], "vibrations_at_its_top": {"method": "r²SCAN+rVV10, harmonic, with imaginary wavenumbers written as negative", "moving_atoms": "H2", "zero_point_energy_less_the_reactants_eV": 0.06, "wavenumbers_per_cm": [4302, 448, 342, 215, 141, -127]}, "positions_Å": {"saddle 1": "Hf55 4.09 4.81 16.93; Hf79 1.89 3.34 15.19; O97 2.60 3.45 17.10; Mo105 -0.27 2.64 18.64; H127 1.37 5.00 19.47; H128 1.60 5.05 18.76", "the path's end": "Hf55 4.19 4.81 16.83; Hf79 1.86 3.32 15.13; O97 2.48 3.53 17.17; Mo105 -1.01 2.21 18.77; H127 0.12 3.39 18.33; H128 1.72 3.86 17.68"}, "notes_on_the_results": {"doubts": ["At its path's end the fragment's metal has lost its last bond to the face, which the equation doesn't show.", "At saddle 1 none of the step's own bonds is clearly forming or breaking: each is either well beyond a bond's length or little changed by the unstable mode, in which H128 moves most. So it's either a very loose saddle or that of another motion on the way, such as a group's turning. Values that rest on it are this path's, and a better path may lie lower."]}}, {"sort": "transfer of its hydrogen to the fragment's C₅H₅", "equation": "MoH(C₅H₅)₂* + H₂ → MoH₂(C₅H₅)* + CpH", "reacting_bonds": {"where_the_path's_search_began": "at the grafted Mo, with the molecule's hydrogen going straight to the C₅H₅", "bonds_to_form": ["H128–C107", "Mo105–H127"], "bonds_to_break": ["H127–H128"], "bonds_free_to_break_or_stay": ["Mo105–C106", "Mo105–C107", "Mo105–C108", "Mo105–C109", "Mo105–C110"]}, "outcome": "Two saddles were found on the path. The product has a lower form, which a learned potential found and DFT relaxed, and the way to it wasn't calculated.", "doubts": ["Some of these results are doubtful; see the notes after them."], "reference": "Its energies count from another form of the surface, 0.07 eV below the prepared one in r²SCAN+rVV10.", "values": [{"quantity": "barrier, from the bound molecule to the highest saddle", "eV": {"r²SCAN+rVV10": 1.85, "HSE06-D3(BJ)": 1.88, "optB88-vdW": 1.84, "rev-vdW-DF2": 1.8, "ωB97M-V": 2.21}, "agreement": "The slab's 5 methods with dispersion span 0.41 eV, or 22% of r²SCAN+rVV10's value."}, {"quantity": "energy of the highest saddle, from the reactants apart", "eV": {"r²SCAN+rVV10": 1.74, "HSE06-D3(BJ)": 1.74, "optB88-vdW": 1.69, "rev-vdW-DF2": 1.69, "ωB97M-V": 2.08}, "agreement": "The slab's 5 methods with dispersion agree on the sign, and span 0.39 eV, or 22% of r²SCAN+rVV10's value."}, {"quantity": "reaction energy with all the products on the surface, from the reactants apart", "eV": {"r²SCAN+rVV10": 0.42, "HSE06-D3(BJ)": 0.42, "optB88-vdW": 0.41, "rev-vdW-DF2": 0.41, "ωB97M-V": 0.62}, "agreement": "The slab's 5 methods with dispersion agree on the sign, and span 0.21 eV, or 50% of r²SCAN+rVV10's value."}, {"quantity": "reaction energy with the by-product in the gas, from the reactants apart", "eV": {"r²SCAN+rVV10": 1.45, "HSE06-D3(BJ)": 1.4, "optB88-vdW": 1.44, "rev-vdW-DF2": 1.35, "ωB97M-V": 1.53}, "agreement": "The slab's 5 methods with dispersion agree on the sign, and span 0.18 eV, or 12% of r²SCAN+rVV10's value."}, {"quantity": "the same, with the product in its settled form", "eV": {"r²SCAN+rVV10": 0.86, "HSE06-D3(BJ)": 0.81, "optB88-vdW": 0.94, "rev-vdW-DF2": 0.87, "ωB97M-V": 0.9}, "agreement": "The slab's 5 methods with dispersion agree on the sign, and span 0.13 eV, or 15% of r²SCAN+rVV10's value."}, {"quantity": "desorption energy of the by-product, which includes the surface's relaxation afterwards, with no barrier searched for", "eV": {"r²SCAN+rVV10": 1.03, "HSE06-D3(BJ)": 0.99, "optB88-vdW": 1.03, "rev-vdW-DF2": 0.94, "ωB97M-V": 0.91}, "agreement": "The slab's 5 methods with dispersion agree on the sign, and span 0.12 eV, or 12% of r²SCAN+rVV10's value."}], "notes": ["The search met a form of the surface 0.07 eV below the one that it began from, and energies count from the lower. A state that doesn't share that form may be too high by about as much.", "ωB97M-V's values are less sure, since the program warned of the settled product (unconfirmed state)."], "states": [{"state": "saddle 2", "is": "a saddle", "energy_eV": 1.74, "lengths_Å": {"H128–C107": 1.51, "Mo105–H127": 1.76, "H127–H128": 1.17, "Mo105–C106": 2.16, "Mo105–C107": 2.54, "Mo105–C108": 3.4, "Mo105–C109": 3.32, "Mo105–C110": 2.48}, "angles_deg": {"H127–H128–C107": 156, "Mo105–C107–H128": 45, "H128–H127–Mo105": 73, "C106–Mo105–H127": 98, "C107–Mo105–H127": 73, "C108–Mo105–H127": 55, "C109–Mo105–H127": 57, "C110–Mo105–H127": 80}, "imaginary_wavenumber_per_cm": 1010, "bonded_neighbours_Å": {"Mo105": "H126 1.67, H127 1.76, H128 1.81, O97 2.13, 8 C at 2.16 to 2.54", "H127": "Mo105 1.76", "H128": "Mo105 1.81"}, "bader_charges_e": {"Mo105": 1.6, "C106": -0.17, "C107": -0.13, "C108": -0.07, "C109": -0.03, "C110": -0.14, "H127": -0.23, "H128": 0.01}, "gap_eV": {"r²SCAN+rVV10": 2.09, "HSE06-D3(BJ)": 3.02}, "dipole_e_Å": 1.0}, {"state": "the path's end", "is": "a minimum", "energy_eV": 0.42, "lengths_Å": {"H128–C107": 1.09, "Mo105–H127": 1.69, "H127–H128": 4.47, "Mo105–C106": 2.27, "Mo105–C107": 2.9, "Mo105–C108": 2.43, "Mo105–C109": 2.36, "Mo105–C110": 2.23}, "bonded_neighbours_Å": {"Mo105": "H126 1.68, H127 1.69, O97 2.18, 9 C at 2.23 to 2.43", "C107": "H128 1.09, H112 1.11, C106 1.51, C108 1.51", "H127": "Mo105 1.69", "H128": "C107 1.09"}, "bader_charges_e": {"Mo105": 1.62, "C106": -0.15, "C107": 0.1, "C108": -0.15, "C109": -0.1, "C110": -0.17, "H127": -0.26, "H128": 0.03}, "gap_eV": {"r²SCAN+rVV10": 3.3, "HSE06-D3(BJ)": 4.43}, "dipole_e_Å": 1.14}, {"state": "the surface after the step", "is": "a minimum", "lengths_Å": {"Mo105–H127": 1.68}, "bonded_neighbours_Å": {"Mo105": "H126 1.67, H127 1.68, O97 1.86, C118 2.16, C119 2.23, C117 2.23, C116 2.39, C120 2.39", "H127": "Mo105 1.68"}, "bader_charges_e": {"Mo105": 1.51, "H127": -0.29}, "gap_eV": {"r²SCAN+rVV10": 2.22, "HSE06-D3(BJ)": 3.35}, "band_edges_from_the_vacuum_eV": {"r²SCAN+rVV10": {"highest_filled": -4.43, "lowest_empty": -2.21}, "HSE06-D3(BJ)": {"highest_filled": -5.06, "lowest_empty": -1.71}}, "dipole_e_Å": 0.61}, {"state": "the settled product", "bonded_neighbours_Å": {"Mo105": "H127 1.68, H126 1.69, O97 2.08, O78 2.25, O94 2.46, C118 2.20, C119 2.23, C117 2.23, C120 2.31, C116 2.33", "H127": "Mo105 1.68"}, "bader_charges_e": {"Mo105": 1.57, "H127": -0.29}, "gap_eV": {"r²SCAN+rVV10": 2.48, "HSE06-D3(BJ)": 3.42}, "dipole_e_Å": 0.41}], "notes_on_the_results": {"doubts": ["Another proposed path, which might be lower, came to nothing in DFT. It reacted in another way first."]}}], "rates": {"about": "Rates are by transition-state theory, from each named method's energies on r²SCAN+rVV10's structures, with a value for each temperature. The spread is the range of the methods' logarithms. rev-vdW-DF2 and optB88-vdW are close kin, so their agreement shows little. Gases are ideal, with their translation, rigid rotation, symmetry number and spin. Calculated vibrations are r²SCAN+rVV10's harmonic ones, of the whole molecule and of the surface's light atoms that it engages. A small imaginary one counts as real, and any under 50 cm⁻¹ is raised to that. Estimated vibrations come from a rule of ours, which turns a gas's rigid motions into soft vibrations and is fitted to calculated ones, so their prefactors are only typical ones. On 919 calculated states, most of them outside that fit, it misses the free energy's thermal part by 12% on average (about 13-fold in a rate at 280 °C), and by far more with bulky ligands, so it's shifted to match a like calculated state where there is one. Where H₂ meets a precursor's fragment, the estimate for a top or an added product is instead the median of the like calculated ones, which misses those by 7% on average. Every site is taken to cover 0.2 nm², to match the calculated one, to ignore its neighbours and to trap each molecule that strikes it while it's empty. Desorption follows from that by detailed balance. “At once” marks a constant over kT/h, about 10¹³ s⁻¹, where this theory fails and no spread is given. A reaction's rate is how fast an unreacted site is converted for good, if that were its only reaction. A product can fall back until its by-product leaves, or until a further step uses it up, which is assumed to take a second. Only the time that a site spends unreacted is counted, so a rate can exceed that step's. The rate includes the wait for a molecule, so it can't exceed the collisions, and methods that all reach that limit may still differ on the barrier. Tunnelling, other conformers and a weakly bound molecule's free gliding are left out, so the spread isn't the whole error. These are single steps on an ideal face, and not rates of growth.", "celsius": [150, 250, 350, 450], "gas_pressure_Pa": 10, "log10_collisions_with_a_site_per_second": [5.3, 5.2, 5.2, 5.1], "the_whole_molecule": {"vibrations": "calculated", "entropy_of_adsorption_J_per_mol_K_at_250_C_and_1_bar": -83, "desorption": {"log10_rate_constant_per_second": {"r²SCAN+rVV10": ["at once", "at once", "at once", 13.1], "rev-vdW-DF2": ["at once", "at once", "at once", 13.2], "optB88-vdW": [12.7, 12.8, 12.9, 12.9], "HSE06-D3(BJ)": [12.7, 12.8, 12.9, 12.9], "ωB97M-V": [12.8, 12.9, 13.0, 13.0], "spread": [null, null, null, 0.3]}}, "log10_share_of_sites_taken_if_it_did_not_react": {"r²SCAN+rVV10": [-7.8, -7.9, -8.0, -8.0], "rev-vdW-DF2": [-7.8, -7.9, -8.0, -8.0], "optB88-vdW": [-7.5, -7.6, -7.7, -7.8], "HSE06-D3(BJ)": [-7.4, -7.6, -7.7, -7.8], "ωB97M-V": [-7.6, -7.7, -7.8, -7.9], "spread": [0.4, 0.3, 0.3, 0.2]}}, "reactions": [{"equation": "MoH(C₅H₅)₂* + H₂ → MoH₂(C₅H₅)₂* + H*, with that H on an atom that held the fragment", "vibrations": "calculated", "over_its_transition_state_from_the_bound_molecule": {"log10_prefactor_per_second_at_250_C": 12.5, "arrhenius_activation_energy_eV_at_250_C": {"r²SCAN+rVV10": 1.19, "rev-vdW-DF2": 1.19, "optB88-vdW": 1.17, "HSE06-D3(BJ)": 1.15, "ωB97M-V": 1.16}, "log10_rate_constant_per_second": {"r²SCAN+rVV10": [-1.6, 1.1, 2.9, 4.2], "rev-vdW-DF2": [-1.6, 1.1, 2.9, 4.2], "optB88-vdW": [-1.4, 1.3, 3.1, 4.4], "HSE06-D3(BJ)": [-1.2, 1.4, 3.2, 4.5], "ωB97M-V": [-1.3, 1.3, 3.1, 4.4], "spread": [0.4, 0.3, 0.3, 0.3]}}, "log10_reverse_rate_constant_per_second": {"r²SCAN+rVV10": [-10.0, -5.3, -2.0, 0.3], "rev-vdW-DF2": [-8.2, -3.9, -0.9, 1.3], "optB88-vdW": [-7.0, -2.9, 0.0, 2.0], "HSE06-D3(BJ)": [-12.2, -7.0, -3.5, -1.0], "ωB97M-V": [-10.4, -5.6, -2.3, 0.1], "spread": [5.2, 4.1, 3.5, 3.0]}, "log10_chance_that_a_colliding_molecule_reacts_before_it_leaves": {"r²SCAN+rVV10": [-14.7, -12.1, -10.2, -9.4], "rev-vdW-DF2": [-14.7, -12.1, -10.3, -10.2], "optB88-vdW": [-14.1, -11.6, -10.1, -10.6], "HSE06-D3(BJ)": [-13.9, -11.4, -9.7, -8.5], "ωB97M-V": [-14.1, -11.6, -9.8, -8.9], "spread": [0.8, 0.7, 0.6, 2.1]}, "log10_rate_per_site_per_second_if_it_were_the_only_reaction": {"r²SCAN+rVV10": [-9.4, -6.8, -5.1, -4.2], "rev-vdW-DF2": [-9.4, -6.8, -5.1, -5.1], "optB88-vdW": [-8.9, -6.4, -5.0, -5.5], "HSE06-D3(BJ)": [-8.7, -6.2, -4.5, -3.4], "ωB97M-V": [-8.9, -6.4, -4.7, -3.8], "spread": [0.7, 0.6, 0.6, 2.1]}}, {"equation": "MoH(C₅H₅)₂* + H₂ → MoH₂(C₅H₅)* + CpH", "vibrations": "calculated and estimated", "over_its_transition_state_from_the_bound_molecule": {"log10_prefactor_per_second_at_250_C": 10.9, "log10_rate_constant_per_second": {"r²SCAN+rVV10": [-10.9, -6.7, -3.9, -1.8], "rev-vdW-DF2": [-10.2, -6.2, -3.5, -1.5], "optB88-vdW": [-10.6, -6.5, -3.7, -1.7], "HSE06-D3(BJ)": [-11.2, -7.0, -4.1, -2.0], "ωB97M-V": [-15.2, -10.2, -6.8, -4.4], "spread": [5.0, 4.0, 3.3, 2.9]}}, "log10_rate_per_site_per_second_if_it_were_the_only_reaction": {"r²SCAN+rVV10": [-18.6, -14.6, -11.8, -9.8], "rev-vdW-DF2": [-18.1, -14.1, -11.5, -9.5], "optB88-vdW": [-18.1, -14.2, -11.5, -9.5], "HSE06-D3(BJ)": [-18.6, -14.6, -11.8, -9.8], "ωB97M-V": [-22.7, -17.9, -14.6, -12.2], "spread": [4.6, 3.8, 3.1, 2.7]}}]}, "notes_on_the_results": {"doubts": ["The fragment is taken as given. By r²SCAN+rVV10 at 250 °C and 10 Pa it forms at 10^-8.6 s⁻¹ for each site."]}, "run_times": ["r²SCAN+rVV10 relaxation, with the learned potential PET-MAD choosing the steps, 12 runs (117 to 128 atoms): 119 to 1,373 s each on 16 vCPUs (AMD EPYC, Intel Xeon).", "r²SCAN+rVV10 single point, with a search for lower electronic states, 21 runs (117 to 128 atoms): 137 to 752 s each on 16 vCPUs (AMD EPYC, Intel Xeon).", "r²SCAN+rVV10 relaxation of a molecule in the DFT code, with the learned potential PET-MAD choosing the steps, 2 runs (2 to 11 atoms): 13 to 92 s each on 8 vCPUs (AMD EPYC, Intel Xeon).", "r²SCAN+rVV10 single point of a molecule in the DFT code, with a search for lower electronic states, 2 runs (2 to 11 atoms): 18 to 134 s each on 8 vCPUs (AMD EPYC, Intel Xeon).", "search for the step's paths with the learned potential PET-MAD and D3(BJ), 2 runs (128 atoms): 2,945 to 4,499 s each on 16 vCPUs (AMD EPYC).", "first guesses at the step's saddles with the learned potential PET-MAD and D3(BJ), 2 runs (128 atoms): 423 to 513 s each on 16 vCPUs (AMD EPYC).", "searches for saddles and their ends with a learned potential, and not DFT, 6 runs (128 atoms): 11 to 431 s each on one shared H100.", "turning groups about their bonds, with no energies, 2 runs: 3 to 4 s each on 4 vCPUs (AMD EPYC).", "checks of the proposed structures with the learned potential PET-MAD and D3(BJ), 2 runs (128 atoms): 285 to 482 s each on 8 vCPUs (AMD EPYC).", "r²SCAN+rVV10 search for saddles and their ends in the DFT code, with the learned potential PET-MAD choosing the steps, 2 runs (128 atoms): 1,236 to 4,608 s each on 32 vCPUs (AMD EPYC).", "anneals by molecular dynamics, and relaxations with a learned potential, and not DFT, 2 runs (117 to 128 atoms): 17 to 48 s each on one shared H100.", "rev-vdW-DF2 single point of a molecule in the DFT code, with a search for lower electronic states, 2 runs (2 to 11 atoms): 10 to 18 s each on 8 vCPUs (AMD EPYC).", "optB88-vdW single point of a molecule in the DFT code, with a search for lower electronic states, 2 runs (2 to 11 atoms): 10 to 18 s each on 8 vCPUs (AMD EPYC).", "HSE06-D3(BJ) single point of a molecule in the DFT code, with a search for lower electronic states, 2 runs (2 to 11 atoms): 9 to 59 s each on 8 vCPUs (AMD EPYC, Intel Xeon).", "ωB97M-V single point of a molecule in the DFT code, with a search for lower electronic states, 2 runs (2 to 11 atoms): 25 to 53 s each on 8 vCPUs (AMD EPYC).", "rev-vdW-DF2 single point, with a search for lower electronic states, 3 runs (117 to 126 atoms): 76 to 196 s each on 16 vCPUs (Intel Xeon).", "optB88-vdW single point, with a search for lower electronic states, 3 runs (117 to 126 atoms): 67 to 184 s each on 16 vCPUs (AMD EPYC, Intel Xeon).", "HSE06-D3(BJ) single point, with a search for lower electronic states, 3 runs (117 to 126 atoms): 612 to 1,438 s each on 16 vCPUs (AMD EPYC, Intel Xeon).", "ωB97M-V single point, with a search for lower electronic states, 3 runs (117 to 126 atoms): 2,909 to 10,480 s each on 16 vCPUs (Intel Xeon).", "rev-vdW-DF2 single points on 5 structures in the DFT code, with a search for lower electronic states, 2 runs (128 atoms): 644 to 1,116 s each on 16 vCPUs (Intel Xeon).", "optB88-vdW single points on 5 structures in the DFT code, with a search for lower electronic states, 2 runs (128 atoms): 362 to 406 s each on 16 vCPUs (AMD EPYC).", "HSE06-D3(BJ) single points on 5 structures in the DFT code, with a search for lower electronic states, 2 runs (128 atoms): 2,309 to 4,167 s each on 16 vCPUs (AMD EPYC, Intel Xeon).", "ωB97M-V single points on 5 structures in the DFT code, with a search for lower electronic states, 2 runs (128 atoms): 26,647 to 33,182 s each on 16 vCPUs (Intel Xeon).", "r²SCAN+rVV10 search for saddles and their ends in the DFT code, with the learned potential PET-MAD choosing the steps, 2 runs (128 atoms): 2,849 to 3,471 s each on 16 vCPUs (Intel Xeon).", "r²SCAN+rVV10 force constants by finite differences in the DFT code, 4 runs (126 to 128 atoms): 149 to 438 s each on 16 vCPUs (AMD EPYC, Intel Xeon).", "r²SCAN+rVV10 force constants by finite differences in the DFT code (2 atoms): 25 s on 8 vCPUs (AMD EPYC)."]}